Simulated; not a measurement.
{"material": "amorphous ErLaO₃ on Si", "family": "amorphous insulators on silicon, germanium and other cubic channels", "design": {"channel": "Si", "host": "La", "guest": "Er", "share": 0.5, "nitrogen": 0}, "what": "one periodic stack of amorphous ErLaO₃ and Si(001), with two interfaces", "formula": "Er21La21O79Si88", "method": "A stack is periodic, with two abrupt interfaces on Si(001), and has no native oxide, interlayer, hydrogen or fixed charge. The insulator has just enough extra anions to take the electrons of the faces' cut bonds. The insulator was melted and quenched between the faces by the learned potential PET-MAD, with every mass set to 25 u, under restraints that keep the channel whole, its back bonds free of anions, the anions apart and the film unpolarised. Then r²SCAN relaxed it for up to about eight steps at one k-point, with the channel's inner planes held, and lined up the two sides by the potentials at their atoms. The insulator's edges are medians over 6 cells of the glass alone, which PET-MAD quenched and r²SCAN relaxed. They are from PBE0 with 1/ε∞ of exact exchange, in one snapshot of PET-MAD's zero-point and 300 K vibrations. The channel's edges are HSE06's at r²SCAN's lattice, with the valence edge raised as spin–orbit coupling raises r²SCAN's. The code is our DFT code, but for the channel's lattice and spin–orbit shift and the glass's ε∞, which are VASP's.", "check_against_measurements": {"summary": "This method failed its check, against internal photoemission from one group on 12 channels and photoemission from seven groups on silicon. Between channels, a change in the insulator's conduction edge over the channel's valence edge was 0.68 eV off (root mean square), where 0.5 was allowed and predicting no change gives 0.70. A change of insulator was 0.69 eV off for electrons, against 0.64, and 0.87 for holes, against 0.92. Without silica, both were about twice as far off as predicting no change. Against internal photoemission, the conduction edges of insulators other than silica lay 0.5 eV too low on silicon, on average, and 0.5 eV too high on germanium. Barriers for holes were 0.7 eV too high on average, and Al₂O₃'s and HfO₂'s on silicon 0.9 to 2.3 eV too high. Nine of the alloy channels weren't compared, SiGe among them. The channel's gap, which the barrier for electrons subtracts, is unchecked, as are the density, the permittivity and the bonds.", "properties": {}}, "known_limit": "Where our DFT code holds a lanthanide's 4f shell in the core, it uses pslibrary's PAW files with an added f projector. That projector was set by agreement with VASP, so a repeat in VASP isn't wholly independent.", "caveats": ["The potential feels no long-range field, and it sets where the ions near the interface end up, and so the interface's dipole. Melting eight pairs again in r²SCAN moved their mean barriers by up to 0.7 eV, and the standard errors leave that out.", "A stack has a gap if r²SCAN gives it over 0.3 eV at its one k-point. The others are averaged in, and the mean is unsound if they are the majority.", "The learned potential treated Er as Y. DFT has Er with its 4f shell in the core, so the edges leave out any 4f levels.", "By our own rule, a cell is partly crystallised if its cations' strongest Bragg peak is over half a perfect crystal's. Glassy ones have 0.15 to 0.4 of it, and some lie between.", "The hybrid's gaps of these glasses can miss those of real films by about 2 eV either way. Silica's is 9.9 eV against a measured 8.9 (Afanas'ev and Stesmans, 2000)."], "against_photoemission": "This very pair wasn't compared. In the check's AlLaO₃ on Si, the insulator's conduction edge over the channel's valence edge is within 0.1 eV of one group's measured value, and the barrier for holes is 0.36 eV above what follows from that group's gap of the insulator. In the check's LaLuO₃ on Si, the insulator's conduction edge over the channel's valence edge is 0.12 eV below one group's measured value, and the barrier for holes is 0.21 eV above what follows from that group's gap of the insulator. In the check's LaScO₃ on Si, the insulator's conduction edge over the channel's valence edge is 0.18 eV below one group's measured value, and the barrier for holes is within 0.1 eV of what follows from that group's gap of the insulator. This design may miss by another amount.", "this_stack": {"electron_barrier_ev": 1.581, "hole_barrier_ev": 2.574, "r2scan_gap_at_one_k_point_ev": 1.214}, "mean_of_all_stacks": {"electron_barrier_ev": 1.56, "hole_barrier_ev": 2.596, "percent_with_a_gap": 100.0}, "partly_crystallised": false, "strongest_bragg_peak_of_the_cations": 0.255, "mean_atom_of_the_channel_faces": {"bonds_to_insulator_anions": 2.0, "bonds_to_insulator_cations": 0.0, "bonds_along_the_face": 0.0, "share_with_under_four_bonds": 0.0}, "largest_force_left_ev_angstrom": 0.15, "quench_ps": 13.8, "structure_from_learned_potential": {"lattice_angstrom": [[10.88, 0.0, 0.0], [0.0, 10.88, 0.0], [0.0, 0.0, 31.892]], "sites_fractional": [["Si", 0.9868, 0.9589, 0.4298], ["Si", 0.2685, 0.2606, 0.4262], ["Si", 0.9993, 0.466, 0.431], ["Si", 0.2785, 0.7741, 0.4262], ["Si", 0.4954, 0.9797, 0.4294], ["Si", 0.7726, 0.2661, 0.4243], ["Si", 0.4739, 0.479, 0.4259], ["Si", 0.7774, 0.7502, 0.4305], ["Si", 0.1278, 0.3652, 0.383], ["Si", 0.3853, 0.1224, 0.386], ["Si", 0.1302, 0.8717, 0.384], ["Si", 0.3763, 0.6254, 0.3829], ["Si", 0.627, 0.3769, 0.3853], ["Si", 0.8815, 0.1149, 0.3864], ["Si", 0.6343, 0.8657, 0.3874], ["Si", 0.8873, 0.6141, 0.3876], ["Si", 0.9987, 0.2445, 0.3414], ["Si", 0.2524, 0.0035, 0.3423], ["Si", 0.0022, 0.7457, 0.3424], ["Si", 0.2476, 0.4999, 0.3413], ["Si", 0.5029, 0.2495, 0.3419], ["Si", 0.7491, 0.9978, 0.3428], ["Si", 0.5046, 0.7507, 0.3418], ["Si", 0.7528, 0.5028, 0.3426], ["Si", 0.125, 0.125, 0.2985], ["Si", 0.375, 0.375, 0.2985], ["Si", 0.125, 0.625, 0.2985], ["Si", 0.375, 0.875, 0.2985], ["Si", 0.625, 0.125, 0.2985], ["Si", 0.875, 0.375, 0.2985], ["Si", 0.625, 0.625, 0.2985], ["Si", 0.875, 0.875, 0.2985], ["Si", 0.0, 0.0, 0.2559], ["Si", 0.25, 0.25, 0.2559], ["Si", 0.0, 0.5, 0.2559], ["Si", 0.25, 0.75, 0.2559], ["Si", 0.5, 0.0, 0.2559], ["Si", 0.75, 0.25, 0.2559], ["Si", 0.5, 0.5, 0.2559], ["Si", 0.75, 0.75, 0.2559], ["Si", 0.125, 0.375, 0.2132], ["Si", 0.375, 0.125, 0.2132], ["Si", 0.125, 0.875, 0.2132], ["Si", 0.375, 0.625, 0.2132], ["Si", 0.625, 0.375, 0.2132], ["Si", 0.875, 0.125, 0.2132], ["Si", 0.625, 0.875, 0.2132], ["Si", 0.875, 0.625, 0.2132], ["Si", 0.0, 0.25, 0.1706], ["Si", 0.25, 0.0, 0.1706], ["Si", 0.0, 0.75, 0.1706], ["Si", 0.25, 0.5, 0.1706], ["Si", 0.5, 0.25, 0.1706], ["Si", 0.75, 0.0, 0.1706], ["Si", 0.5, 0.75, 0.1706], ["Si", 0.75, 0.5, 0.1706], ["Si", 0.125, 0.125, 0.1279], ["Si", 0.375, 0.375, 0.1279], ["Si", 0.125, 0.625, 0.1279], ["Si", 0.375, 0.875, 0.1279], ["Si", 0.625, 0.125, 0.1279], ["Si", 0.875, 0.375, 0.1279], ["Si", 0.625, 0.625, 0.1279], ["Si", 0.875, 0.875, 0.1279], ["Si", 0.0036, 0.9982, 0.0845], ["Si", 0.2522, 0.2498, 0.0863], ["Si", 0.9959, 0.5023, 0.0855], ["Si", 0.2493, 0.7526, 0.0822], ["Si", 0.5003, 0.002, 0.0838], ["Si", 0.748, 0.2516, 0.0834], ["Si", 0.4929, 0.5074, 0.0837], ["Si", 0.7472, 0.751, 0.0862], ["Si", 0.1249, 0.3764, 0.0459], ["Si", 0.3782, 0.1322, 0.041], ["Si", 0.128, 0.8788, 0.0377], ["Si", 0.3706, 0.6329, 0.0358], ["Si", 0.6201, 0.3826, 0.042], ["Si", 0.8801, 0.1254, 0.0424], ["Si", 0.6269, 0.8747, 0.0419], ["Si", 0.8654, 0.6234, 0.0432], ["Si", 0.026, 0.2356, 0.0019], ["Si", 0.2382, 0.0325, 0.996], ["Si", 0.9744, 0.7619, 0.0019], ["Si", 0.2497, 0.4818, 0.9984], ["Si", 0.4762, 0.2874, 0.9979], ["Si", 0.7753, 0.9793, 0.0014], ["Si", 0.525, 0.7408, 0.9942], ["Si", 0.7223, 0.521, 0.9977], ["Er", 0.735, 0.3174, 0.6029], ["La", 0.9279, 0.3571, 0.8149], ["O", 0.5433, 0.5197, 0.6238], ["O", 0.4735, 0.0553, 0.559], ["O", 0.4978, 0.5313, 0.4731], ["O", 0.9758, 0.2928, 0.9579], ["O", 0.3584, 0.3786, 0.9853], ["O", 0.0272, 0.7634, 0.5651], ["O", 0.768, 0.4597, 0.9543], ["O", 0.9548, 0.5456, 0.6972], ["O", 0.8211, 0.5546, 0.5569], ["Er", 0.5265, 0.7474, 0.8816], ["O", 0.7919, 0.7403, 0.7712], ["La", 0.1738, 0.5363, 0.7211], ["O", 0.1074, 0.4204, 0.8736], ["O", 0.5023, 0.8078, 0.9493], ["La", 0.1474, 0.6087, 0.8362], ["O", 0.8813, 0.8563, 0.4428], ["O", 0.7342, 0.6865, 0.474], ["O", 0.9251, 0.0178, 0.7916], ["O", 0.9655, 0.5572, 0.7908], ["O", 0.9999, 0.9877, 0.6102], ["Er", 0.2269, 0.7549, 0.5923], ["O", 0.9393, 0.6282, 0.8769], ["O", 0.0891, 0.8419, 0.8459], ["La", 0.5927, 0.7282, 0.6309], ["O", 0.0869, 0.2244, 0.7953], ["Er", 0.0858, 0.0514, 0.836], ["La", 0.6452, 0.1874, 0.7259], ["O", 0.4178, 0.8517, 0.7369], ["La", 0.2981, 0.267, 0.7997], ["La", 0.9716, 0.6442, 0.631], ["La", 0.994, 0.8184, 0.7707], ["O", 0.0419, 0.0083, 0.4734], ["O", 0.5974, 0.3208, 0.5488], ["La", 0.2471, 0.8805, 0.6954], ["O", 0.2641, 0.4696, 0.7881], ["O", 0.2542, 0.3907, 0.5364], ["Er", 0.8543, 0.9568, 0.6559], ["La", 0.9455, 0.8288, 0.9034], ["O", 0.2434, 0.9295, 0.5509], ["O", 0.1184, 0.3135, 0.7094], ["O", 0.6515, 0.9206, 0.6746], ["O", 0.9146, 0.1424, 0.6793], ["O", 0.9301, 0.0488, 0.883], ["O", 0.0039, 0.6895, 0.9587], ["Er", 0.6147, 0.8246, 0.7419], ["O", 0.524, 0.2593, 0.95], ["O", 0.8357, 0.0176, 0.5256], ["O", 0.2467, 0.1632, 0.8609], ["O", 0.8784, 0.8751, 0.9845], ["La", 0.8044, 0.7701, 0.5416], ["O", 0.3587, 0.3821, 0.4386], ["Er", 0.6497, 0.1194, 0.5311], ["O", 0.5397, 0.0155, 0.4764], ["La", 0.2897, 0.1737, 0.5381], ["La", 0.2666, 0.3212, 0.9079], ["O", 0.1907, 0.9957, 0.773], ["O", 0.3357, 0.4512, 0.6766], ["O", 0.3958, 0.8484, 0.6295], ["La", 0.6992, 0.4533, 0.5062], ["O", 0.238, 0.7213, 0.4709], ["O", 0.7462, 0.8174, 0.8723], ["O", 0.192, 0.7199, 0.7634], ["Er", 0.8386, 0.1795, 0.92], ["O", 0.6244, 0.6285, 0.709], ["O", 0.3857, 0.876, 0.4404], ["O", 0.3488, 0.6488, 0.5508], ["O", 0.9884, 0.9067, 0.7066], ["O", 0.4881, 0.165, 0.6729], ["O", 0.621, 0.6269, 0.9847], ["O", 0.8839, 0.3646, 0.4438], ["O", 0.6067, 0.8094, 0.5623], ["O", 0.0685, 0.4944, 0.4751], ["O", 0.7226, 0.0432, 0.9589], ["O", 0.4321, 0.366, 0.8604], ["Er", 0.5283, 0.0273, 0.627], ["O", 0.1603, 0.7175, 0.6593], ["Er", 0.9197, 0.3436, 0.6883], ["La", 0.4862, 0.5273, 0.8083], ["O", 0.9451, 0.3434, 0.6184], ["Er", 0.7966, 0.5547, 0.7428], ["Er", 0.538, 0.4576, 0.6886], ["O", 0.0728, 0.1701, 0.5495], ["La", 0.3432, 0.4616, 0.5991], ["O", 0.7232, 0.218, 0.4694], ["Er", 0.2885, 0.5396, 0.4933], ["Er", 0.6266, 0.3744, 0.8962], ["La", 0.5108, 0.0387, 0.9265], ["Er", 0.0434, 0.1084, 0.7354], ["O", 0.1849, 0.0832, 0.681], ["O", 0.8068, 0.7743, 0.6215], ["O", 0.4847, 0.3247, 0.7454], ["La", 0.3457, 0.8565, 0.8031], ["O", 0.1767, 0.4914, 0.9543], ["O", 0.6364, 0.0166, 0.7689], ["O", 0.8359, 0.316, 0.7501], ["O", 0.8344, 0.3551, 0.8831], ["O", 0.6966, 0.122, 0.6031], ["O", 0.8444, 0.307, 0.5377], ["La", 0.4332, 0.8575, 0.5237], ["Er", 0.066, 0.1649, 0.6244], ["Er", 0.9288, 0.1718, 0.4968], ["O", 0.3517, 0.6782, 0.8508], ["O", 0.1415, 0.5475, 0.5971], ["Er", 0.7727, 0.6428, 0.8361], ["O", 0.3095, 0.011, 0.9528], ["O", 0.7103, 0.3563, 0.6735], ["La", 0.7198, 0.0025, 0.8338], ["O", 0.2603, 0.2489, 0.6133], ["O", 0.2178, 0.2046, 0.469], ["O", 0.1304, 0.1363, 0.9854], ["O", 0.6124, 0.5652, 0.8742], ["O", 0.6652, 0.1648, 0.8829], ["Er", 0.9708, 0.4862, 0.9257], ["La", 0.026, 0.4243, 0.5522], ["Er", 0.0455, 0.953, 0.5447], ["O", 0.7018, 0.4881, 0.7984], ["O", 0.5556, 0.7367, 0.8061], ["O", 0.5016, 0.942, 0.8638], ["Er", 0.3046, 0.2454, 0.6806]]}, "structure_after_r2scan": {"lattice_angstrom": [[10.88, 0.0, 0.0], [0.0, 10.88, 0.0], [0.0, 0.0, 31.892]], "sites_fractional": [["Si", 0.9803, 0.9647, 0.4306], ["Si", 0.2709, 0.2589, 0.4261], ["Si", 0.9961, 0.4639, 0.4308], ["Si", 0.2755, 0.7734, 0.4255], ["Si", 0.4939, 0.9775, 0.4291], ["Si", 0.7671, 0.2682, 0.4248], ["Si", 0.4687, 0.4827, 0.4266], ["Si", 0.7758, 0.7506, 0.43], ["Si", 0.1259, 0.3617, 0.3837], ["Si", 0.3874, 0.1225, 0.3858], ["Si", 0.1268, 0.8759, 0.3852], ["Si", 0.3736, 0.626, 0.3822], ["Si", 0.6242, 0.3806, 0.3857], ["Si", 0.8762, 0.1171, 0.3866], ["Si", 0.6328, 0.8647, 0.3873], ["Si", 0.8871, 0.6145, 0.3879], ["Si", 0.997, 0.2436, 0.3413], ["Si", 0.2522, 0.0036, 0.3424], ["Si", 0.0023, 0.747, 0.3426], ["Si", 0.2456, 0.4976, 0.3414], ["Si", 0.5032, 0.2503, 0.3417], ["Si", 0.7475, 0.9969, 0.3426], ["Si", 0.5036, 0.7504, 0.3414], ["Si", 0.7529, 0.5035, 0.3425], ["Si", 0.125, 0.125, 0.2985], ["Si", 0.375, 0.375, 0.2985], ["Si", 0.125, 0.625, 0.2985], ["Si", 0.375, 0.875, 0.2985], ["Si", 0.625, 0.125, 0.2985], ["Si", 0.875, 0.375, 0.2985], ["Si", 0.625, 0.625, 0.2985], ["Si", 0.875, 0.875, 0.2985], ["Si", 0.0, 0.0, 0.2559], ["Si", 0.25, 0.25, 0.2559], ["Si", 0.0, 0.5, 0.2559], ["Si", 0.25, 0.75, 0.2559], ["Si", 0.5, 0.0, 0.2559], ["Si", 0.75, 0.25, 0.2559], ["Si", 0.5, 0.5, 0.2559], ["Si", 0.75, 0.75, 0.2559], ["Si", 0.125, 0.375, 0.2132], ["Si", 0.375, 0.125, 0.2132], ["Si", 0.125, 0.875, 0.2132], ["Si", 0.375, 0.625, 0.2132], ["Si", 0.625, 0.375, 0.2132], ["Si", 0.875, 0.125, 0.2132], ["Si", 0.625, 0.875, 0.2132], ["Si", 0.875, 0.625, 0.2132], ["Si", 0.0, 0.25, 0.1706], ["Si", 0.25, 0.0, 0.1706], ["Si", 0.0, 0.75, 0.1706], ["Si", 0.25, 0.5, 0.1706], ["Si", 0.5, 0.25, 0.1706], ["Si", 0.75, 0.0, 0.1706], ["Si", 0.5, 0.75, 0.1706], ["Si", 0.75, 0.5, 0.1706], ["Si", 0.125, 0.125, 0.1279], ["Si", 0.375, 0.375, 0.1279], ["Si", 0.125, 0.625, 0.1279], ["Si", 0.375, 0.875, 0.1279], ["Si", 0.625, 0.125, 0.1279], ["Si", 0.875, 0.375, 0.1279], ["Si", 0.625, 0.625, 0.1279], ["Si", 0.875, 0.875, 0.1279], ["Si", 0.0027, 0.9994, 0.0842], ["Si", 0.2505, 0.2511, 0.0859], ["Si", 0.9962, 0.5026, 0.0859], ["Si", 0.249, 0.7529, 0.0819], ["Si", 0.4994, 0.003, 0.0838], ["Si", 0.7472, 0.2521, 0.0834], ["Si", 0.4925, 0.5067, 0.0835], ["Si", 0.7457, 0.7536, 0.0865], ["Si", 0.12, 0.3749, 0.045], ["Si", 0.3793, 0.1348, 0.0409], ["Si", 0.1277, 0.8806, 0.0373], ["Si", 0.3693, 0.6305, 0.0354], ["Si", 0.6208, 0.3835, 0.0415], ["Si", 0.8779, 0.1265, 0.0416], ["Si", 0.6238, 0.8754, 0.0413], ["Si", 0.8678, 0.6277, 0.045], ["Si", 0.0218, 0.2352, 0.9994], ["Si", 0.2382, 0.0358, 0.9968], ["Si", 0.9738, 0.7635, 0.0017], ["Si", 0.2474, 0.4784, 0.9982], ["Si", 0.4759, 0.2897, 0.9968], ["Si", 0.7732, 0.9801, 0.0012], ["Si", 0.5248, 0.737, 0.9942], ["Si", 0.7283, 0.5258, 1.0], ["Er", 0.7236, 0.3012, 0.6022], ["La", 0.9012, 0.3481, 0.8144], ["O", 0.5145, 0.5294, 0.6262], ["O", 0.4549, 0.0575, 0.5578], ["O", 0.4883, 0.5337, 0.4745], ["O", 0.9744, 0.2854, 0.9536], ["O", 0.3557, 0.3767, 0.9837], ["O", 0.0054, 0.7746, 0.5662], ["O", 0.7892, 0.4679, 0.9589], ["O", 0.9258, 0.5452, 0.6982], ["O", 0.8119, 0.5597, 0.5564], ["Er", 0.5063, 0.7433, 0.8808], ["O", 0.7646, 0.7367, 0.7735], ["La", 0.1498, 0.5329, 0.72], ["O", 0.0895, 0.4168, 0.8744], ["O", 0.4972, 0.8006, 0.9487], ["La", 0.124, 0.6059, 0.836], ["O", 0.8774, 0.8588, 0.4427], ["O", 0.7299, 0.6882, 0.4735], ["O", 0.9004, 0.0188, 0.7894], ["O", 0.9308, 0.5534, 0.7942], ["O", 0.98, 0.9989, 0.6109], ["Er", 0.1984, 0.7556, 0.5908], ["O", 0.9223, 0.6263, 0.8792], ["O", 0.0607, 0.8422, 0.8442], ["La", 0.5698, 0.7319, 0.6315], ["O", 0.0625, 0.2201, 0.7927], ["Er", 0.0592, 0.0475, 0.8332], ["La", 0.6155, 0.1704, 0.7205], ["O", 0.3925, 0.8425, 0.736], ["La", 0.2756, 0.2623, 0.7989], ["La", 0.9442, 0.6395, 0.6303], ["La", 0.9663, 0.8168, 0.7688], ["O", 0.028, 0.0168, 0.4752], ["O", 0.5873, 0.3146, 0.5501], ["La", 0.2257, 0.8817, 0.6932], ["O", 0.2419, 0.4657, 0.7866], ["O", 0.2435, 0.3938, 0.5368], ["Er", 0.8349, 0.9594, 0.6549], ["La", 0.9225, 0.8292, 0.903], ["O", 0.2217, 0.9293, 0.5518], ["O", 0.0898, 0.3132, 0.7056], ["O", 0.6311, 0.9273, 0.6754], ["O", 0.8898, 0.1443, 0.6797], ["O", 0.9102, 0.0529, 0.881], ["O", 0.0004, 0.6919, 0.9579], ["Er", 0.5886, 0.8176, 0.7429], ["O", 0.5264, 0.2603, 0.949], ["O", 0.8176, 0.0181, 0.5266], ["O", 0.2168, 0.1546, 0.859], ["O", 0.8759, 0.8753, 0.9846], ["La", 0.7857, 0.7769, 0.5417], ["O", 0.3531, 0.386, 0.4383], ["Er", 0.631, 0.117, 0.5303], ["O", 0.5364, 0.0118, 0.4765], ["La", 0.2728, 0.1773, 0.5405], ["La", 0.2364, 0.3045, 0.9084], ["O", 0.1651, 0.9921, 0.7713], ["O", 0.3162, 0.4496, 0.6782], ["O", 0.3753, 0.8517, 0.629], ["La", 0.6874, 0.453, 0.5081], ["O", 0.237, 0.7207, 0.4707], ["O", 0.7249, 0.8076, 0.8707], ["O", 0.1611, 0.7122, 0.764], ["Er", 0.8215, 0.1838, 0.9182], ["O", 0.601, 0.6211, 0.7115], ["O", 0.3828, 0.8752, 0.4397], ["O", 0.3254, 0.6523, 0.551], ["O", 0.9653, 0.9106, 0.7051], ["O", 0.4588, 0.1546, 0.6685], ["O", 0.6252, 0.6275, 0.9846], ["O", 0.8801, 0.364, 0.4448], ["O", 0.5856, 0.8141, 0.5629], ["O", 0.0675, 0.4941, 0.4745], ["O", 0.7217, 0.0422, 0.9579], ["O", 0.4112, 0.3545, 0.8584], ["Er", 0.5082, 0.0216, 0.6242], ["O", 0.1373, 0.718, 0.6575], ["Er", 0.8914, 0.3446, 0.6884], ["La", 0.4617, 0.5294, 0.8082], ["O", 0.9249, 0.3434, 0.6194], ["Er", 0.7717, 0.5508, 0.7456], ["Er", 0.5196, 0.4545, 0.6879], ["O", 0.0535, 0.1754, 0.5504], ["La", 0.318, 0.4686, 0.601], ["O", 0.7145, 0.2194, 0.4698], ["Er", 0.2799, 0.5396, 0.4936], ["Er", 0.5971, 0.3609, 0.8901], ["La", 0.5065, 0.0317, 0.9273], ["Er", 0.0215, 0.1061, 0.7336], ["O", 0.1635, 0.0874, 0.6814], ["O", 0.7864, 0.7776, 0.6224], ["O", 0.4573, 0.3084, 0.7399], ["La", 0.3224, 0.8555, 0.8029], ["O", 0.1684, 0.4884, 0.955], ["O", 0.6054, 0.0088, 0.7682], ["O", 0.8075, 0.3287, 0.7492], ["O", 0.804, 0.3533, 0.8813], ["O", 0.6795, 0.1112, 0.602], ["O", 0.8295, 0.3055, 0.539], ["La", 0.4104, 0.8577, 0.5235], ["Er", 0.0467, 0.1733, 0.6268], ["Er", 0.9071, 0.1694, 0.4982], ["O", 0.3293, 0.6769, 0.851], ["O", 0.1169, 0.5529, 0.5949], ["Er", 0.7568, 0.6297, 0.839], ["O", 0.3071, 0.0142, 0.9529], ["O", 0.6838, 0.3486, 0.6697], ["La", 0.6975, 0.9947, 0.8319], ["O", 0.2367, 0.256, 0.6153], ["O", 0.2305, 0.198, 0.4694], ["O", 0.1329, 0.1409, 0.9846], ["O", 0.5889, 0.5607, 0.8745], ["O", 0.648, 0.1577, 0.8806], ["Er", 0.9677, 0.4926, 0.9282], ["La", 0.0116, 0.4226, 0.5507], ["Er", 0.0279, 0.9623, 0.5467], ["O", 0.6723, 0.4854, 0.7997], ["O", 0.5254, 0.7392, 0.805], ["O", 0.4838, 0.9364, 0.8646], ["Er", 0.2861, 0.2463, 0.6811]]}, "definitions": "The barrier for holes is the channel's valence edge less the insulator's, and that for electrons is the insulator's conduction edge less the channel's. By our own rule, the glass's valence edge passes over one filled level for every 20 anions, which in oxides usually puts it 0.2 to 0.7 eV under the highest, and with nitrogen can put it further. Its conduction edge passes over up to as many empty levels that are spread over fewer than ten atoms.", "run_times": ["r²SCAN and HSE06 on the channel's crystal in our DFT code (8 atoms): 26 s on 16 vCPUs (Intel Xeon).", "melt, quench and vibrations of the glass with PET-MAD, 6 runs (95 atoms): 1,149 to 1,726 s each on 4 vCPUs (AMD EPYC).", "r²SCAN relaxation of the glass in our DFT code, 6 runs (95 atoms): 202 to 546 s each on 16 vCPUs (AMD EPYC, Intel Xeon).", "levels of the glass in our DFT code, once with HSE06 and twice with dielectric-dependent PBE0, 6 runs (95 atoms): 272 to 396 s each on 16 vCPUs (AMD EPYC).", "melt and quench of the insulator on the channel with PET-MAD, 10 runs (209 atoms): 539 to 1,199 s each on 16 vCPUs (AMD EPYC, Intel Xeon).", "r²SCAN relaxation of the stack in our DFT code, 10 runs (209 atoms): 156 to 407 s each on 16 vCPUs (AMD EPYC, Intel Xeon)."]}